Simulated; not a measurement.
{"formula": "CdZn3S4", "space_group": "P-43m", "property": "point defect", "of": {"defect": "N on S's site"}, "method": {"name": "HSE06 supercell at one k-point, with the atoms held where r²SCAN left them after a search in PBEsol, and corrected for its size", "program": "VASP 6.6.1, with our DFT code for the band gap and the permittivities, and pydefect 0.10.1 for the correction", "known_error": "Only two deep acceptors' levels were checked, which were 0.06 and 0.13 eV deeper than measured."}, "notes": ["VASP then ran HSE06 on six of the defect's structures and on the perfect cell, with the atoms held. Those are the states that were stable in r²SCAN or might become so, and the hybrid hasn't tested any other charge. The valence-band top is the perfect cell's highest level, moved by r²SCAN's step from its k-point to the true top, and the gap of 2.9 eV is HSE06's by our DFT code.", "Only the nearest neighbours are listed, so longer bonds may be left out.", "The remaining notes are on the crystal's structure and ground state.", "The gap in r²SCAN is typically 20 to 30% too narrow, by our tests."], "caution": "Some of these results are doubtful; see the notes after them.", "structure": {"cell": {"a": 5.511}, "sites": [["Cd", "1a", 0, 0, 0], ["Zn", "3c", 0, 0.5, 0.5], ["S", "4e", 0.2625, 0.2625, 0.2625]], "relaxed_in": "r²SCAN", "starting_structure": "a calculated one from the Materials Project"}, "values": {"host_band_gap_eV": 2.94, "stable_charges": [2, 0, -1], "transition_levels": [{"charges": "+2/0", "above_valence_band_eV": 0.16, "below_conduction_band_eV": 2.78}, {"charges": "0/-1", "above_valence_band_eV": 0.51, "below_conduction_band_eV": 2.43}]}, "ground_state": {"method": "r²SCAN", "program": "our DFT code", "energy_above_hull_meV_per_atom": 18, "magnetic_order": "none"}, "notes_on_the_results": {"notes": ["Charges from +3 to −1 were calculated, in a supercell of 48 atoms whose images lie 9.5 Å apart. There, at one mean-value k-point, away from Γ, VASP relaxed 21 defect structures with PBEsol, and then, with r²SCAN, the best at each charge that the defect held. A relaxation stops, often at its first step in the second functional, once it is predicted to gain under 4 meV more in the first or 8 meV in the second, and that gain is counted. One that runs out of steps may have up to 50 meV left. The size correction (after Kumagai and Oba) uses a static permittivity of 8.8.", "As the Fermi level rises through the gap, the defect's charge goes from +2 to 0, then −1. (+2/0) lies 0.16 eV above the valence-band top and 2.78 eV below the conduction-band bottom. It takes more than one electron at once (negative U), and there the charge +1 lies 0.34 eV higher. (0/−1) lies 0.51 eV above the valence-band top and 2.43 eV below the conduction-band bottom.", "Counting from the valence-band top, the study from r²SCAN's energies, in the same gap, has (+2/0) at 0.01 eV; (0/−1) at 0.59 eV.", "At a charge of −1, it has 3 Zn at 1.96 Å and 1 Cd at 2.19 Å, where S had 3 Zn at 2.35 Å and 1 Cd at 2.51 Å. At a charge of 0, with one unpaired electron and 69% of the atoms' spin on one N, it has 3 Zn at 2.01 Å and 1 Cd at 2.40 Å, where S had 3 Zn at 2.35 Å and 1 Cd at 2.51 Å. At a charge of +2, with one unpaired electron and 71% of the atoms' spin on one N, it has 1 S at 1.66 Å and 2 Zn at 1.93 to 2.09 Å, where S had 3 Zn at 2.35 Å and 1 Cd at 2.51 Å (of which 1 Cd is now 4.58 Å away and 1 Zn is now 4.02 Å away), and lies 1.9 Å off the site, and one Zn atom has moved 0.9 Å off its site.", "At a charge of +3, HSE06 leaves a force of 0.7 eV/Å, net of any in the perfect cell, on an atom of a localised state that misses being stable by 0.25 eV, so that state might gain up to some tenths of an eV by relaxing.", "That near the valence-band top, and at so high a charge, (+2/0) may not lie in the gap at all, given the error of the correction for the cell's size.", "HSE06 often makes so wide a gap too narrow, by a few tenths of an eV or, in the widest, by over 2 eV, so levels may lie further from one edge or both than is given, and one just inside the true gap may be missed."]}, "run_times": {"this_property": ["Our DFT code, r²SCAN single point (8 atoms, 54 k-points): 9 s on 4 vCPUs (Intel Xeon).", "Our DFT code, HSE06 single point with band energies (8 atoms, 54 k-points, bands at 1 k-point): 18 s on 16 vCPUs (AMD EPYC).", "Our DFT code, r²SCAN single point with band energies (8 atoms, 108 k-points, bands at 4 k-points): 9 s on 4 vCPUs (AMD EPYC).", "Our DFT code, r²SCAN DFPT Γ-point phonons, permittivity and Born charges with their ground state (8 atoms, 5×5×5 k-mesh, further k-points of its own for the field's response): 16 s on 16 vCPUs (AMD EPYC).", "pydefect, finite-size charge corrections, 35 runs: 2 to 4 s each on 4 vCPUs, summing to 75 s.", "Its runs, timed or not, include those on the perfect crystal, and the semilocal search for the defect's structures."]}}